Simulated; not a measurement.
{"fragment": "(CH3)2NNH2", "formula": "C2H8N2", "face": "TiN(100)", "about": "Part of a network of reactions for the thermal atomic layer deposition of TiN on itself. The slab was cut from the crystal at rev-vdW-DF2's lattice (a = 4.230 Å), and is 6.4 Å thick, with its lowest 50% of atoms held and N and Ti outermost. In rev-vdW-DF2 it had the lowest surface energy of 6 endings with the film's own formula, of 6 low-index faces that aren't polar, each in its smallest cell. In rev-vdW-DF2's tests of this slab with Cl, CO and an adatom, a finer k-mesh than the energies' moved an energy of adsorption by up to 0.03 eV (1.4%), a wider cell (where the site was the same) by 0.010 eV (0.5%), and more held layers by 0.12 eV (6.2%), where the percentages are of those energies' mean size. Its low work function can bring the program's warning of density in the vacuum, but 7.5 Å more vacuum moved the energies of NH₃, NH₂ and Br by under 0.001 eV (0.1% of their binding). Vibrations are taken on a rigid slab, so by the reduced mass the stretch of a bond to one of its N, other than H's, can be a quarter or more too low.", "method": "Plane-wave PAW DFT. rev-vdW-DF2 made the structures and vibrations, from starts that learned potentials proposed, and r²SCAN+rVV10, optB88-vdW and RPBE are single points on those structures. optB88-vdW is close kin to rev-vdW-DF2, so their agreement shows little, and RPBE has no dispersion, so it binds large fragments too weakly. A star marks what is adsorbed. Each fragment is alone in its cell on a clean face, where a film that grows is crowded and rough. Energies are electronic, with no zero-point energy unless they say so. The slab is Ti48N48, with its lowest 48 atoms held, in a cell of 1.07 nm² by 25 Å, with a dipole correction. Its k-mesh is 2×2 shifted for structures and 3×3 for energies, which are extrapolated from a Gaussian smearing of 0.2 eV. Each energy had a search for lower electronic states. rev-vdW-DF2's also tested for a magnet, and the other methods have spin only where it found one. Free molecules and solids were relaxed in rev-vdW-DF2 too, in cells and meshes of their own, and each method has one cutoff for them and the slab. Atoms count as bonded within 1.22 times the sum of their covalent radii plus 0.1 Å, and hollows of different stacking aren't told apart. Wavenumbers are with the slab held still, so by the reduced mass the stretch of a bond to one of its atoms is too low, by up to about half where that atom is much the lighter.", "search": "The learned potential PET-MAD relaxed 112 starts, which were made by docking it at random sites. It then tried 64 changes to the lowest. Another learned potential relaxed 144 more starts. DFT relaxed 4 of the proposed structures.", "known_errors": ["Against 9 binding energies of H, O and small molecules on Ru, Rh and Ir, derived from measurements, the mean absolute error was 0.33 eV (29% of the mean size) in rev-vdW-DF2, 0.49 (43%) in r²SCAN+rVV10, 0.33 (29%) in optB88-vdW and 0.29 (25%) in RPBE. In rev-vdW-DF2, all of them were too strong. RPBE's error is mostly that of NH₃ and two alkanes, which it binds too weakly or not at all. In rev-vdW-DF2, 7 differences between them of over 0.2 eV (0.61 on average) were 25% off, and 100% had the right sign. So rev-vdW-DF2 missed our pass mark (0.2 eV and 25%, with differences under 50% off and 85% right in sign). Trends between faces are barely tested. No measured case had a halogen, a precursor or a large ligand, or was on Mo or a compound.", "A random 75 early fragments were searched again, about three times as hard and from another seed. In rev-vdW-DF2 that found a state over 0.1 eV lower (3% of a mean formation energy) in 6 of them, by at most 0.8 eV. The larger ones among them had had about 50 to 65 starts on PET-MAD, where later ones have 112."], "adsorption_energy_eV": {"reaction": "(CH3)2NNH2(g) → (CH3)2NNH2*", "rev-vdW-DF2": -1.15, "r²SCAN+rVV10": -1.3, "optB88-vdW": -1.26, "RPBE": -0.02, "range": "1.28 eV, 137% of their mean size (0.15 eV without RPBE)", "signs": "too near zero to tell"}, "formation_energy_eV": {"reaction": "2 CH4(g) + 2 NH3(g) → (CH3)2NNH2* + 3 H2(g)", "rev-vdW-DF2": 2.24, "r²SCAN+rVV10": 2.45, "optB88-vdW": 2.12, "RPBE": 3.89, "range": "1.77 eV, 66% of their mean size (0.33 eV without RPBE)", "signs": "agree"}, "desorption": {"about": "Whole, by detailed balance with an ideal gas, assuming that every collision sticks with no barrier, on 15 sites a nm². It may react sooner. The adsorbate's atoms vibrate harmonically on a rigid slab, with imaginary modes and those under 50 cm⁻¹ raised to that, which understates the entropy of what is loosely bound.", "°C": [200, 300, 400], "rev-vdW-DF2_zero_point_change_on_adsorbing_eV": 0.07, "free_energy_of_adsorption_at_10_Pa_eV": {"rev-vdW-DF2": [0.23, 0.5, 0.77], "r²SCAN+rVV10": [0.08, 0.35, 0.62], "optB88-vdW": [0.12, 0.39, 0.66]}, "log10_rate_constant_per_s": {"rev-vdW-DF2": [6.5, 8.4, 9.7], "r²SCAN+rVV10": [4.9, 7.1, 8.6], "optB88-vdW": [5.3, 7.4, 8.9], "range": [1.6, 1.3, 1.1]}, "unbound_at_this_structure_or_too_weakly_bound_for_a_rate_in": ["RPBE"]}, "in_rev-vdW-DF2": {"bonded": "N to 1 Ti (×2)", "bonds_to_the_slab_Å": {"N5–Ti(s)": [2.47], "N10–Ti(s)": [2.49]}, "own_bonds_Å": {"C1–N5": 1.47, "N5–C6": 1.47, "N5–N10": 1.46}, "bader_charge_e": -0.02, "bader_charges_e": {"C1": 0.3, "N5": -0.68, "C6": 0.3, "N10": -0.71}, "work_function_eV": {"clean": 3.17, "with_it": 2.28}, "d_band_centre_of_the_bonded_atoms_when_clean_eV": 0.79, "largest_move_of_a_slab_atom_Å": 0.07, "wavenumbers_cm-1": "66 82 118 154 202 245 278 329 359 422 486 508 791 941 993 1062 1077 1115 1174 1210 1321 1374 1398 1419 1425 1434 1455 1538 2868 2880 2982 2989 3021 3035 3226 3344", "poses_and_their_eV_above_it_on_the_structures_mesh": [["N to 1 Ti (×2)", 0.0], ["N to 1 Ti", 0.15]], "structure_Å": "C1 0.00 0.00 3.11; H2 -1.01 0.42 3.08; H3 0.69 0.74 2.67; H4 0.29 -0.21 4.15; N5 0.02 -1.23 2.29; C6 -0.87 -2.23 2.88; H7 -0.77 -3.17 2.32; H8 -0.61 -2.41 3.95; H9 -1.90 -1.87 2.82; N10 1.37 -1.80 2.25; H11 2.00 -1.00 2.12; H12 1.58 -2.22 3.17; Ti(s) -0.53 -0.80 -0.08; Ti(s) 1.93 -2.46 -0.08"}, "run_times": ["a search for a fragment's poses with the learned potential PET-MAD (108 atoms): 467 s on 16 vCPUs (AMD EPYC).", "relaxations with a learned potential, and not DFT (108 atoms): 10 s on one shared H100.", "rev-vdW-DF2 relaxation of a slab, 5 runs (96 to 108 atoms): 72 to 218 s each on 16 vCPUs (AMD EPYC, Intel Xeon).", "rev-vdW-DF2 single point on a slab, with a search for lower electronic states, 3 runs (96 to 108 atoms): 53 to 349 s each on 16 vCPUs (AMD EPYC, Intel Xeon).", "r²SCAN+rVV10 single point on a slab, with a search for lower electronic states, 2 runs (96 to 108 atoms): 141 to 323 s each on 16 vCPUs (AMD EPYC, Intel Xeon).", "optB88-vdW single point on a slab, with a search for lower electronic states, 2 runs (96 to 108 atoms): 53 to 63 s each on 16 vCPUs (AMD EPYC).", "RPBE single point on a slab, with a search for lower electronic states, 2 runs (96 to 108 atoms): 53 to 125 s each on 16 vCPUs (AMD EPYC, Intel Xeon).", "rev-vdW-DF2 force constants of an adsorbate by finite differences in the DFT code, 2 runs (108 atoms): 557 to 720 s each on 16 vCPUs (AMD EPYC)."]}